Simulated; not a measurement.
{"formula": "Sr3(AsO4)2", "space_group": "R-3m", "property": "electric field gradients and quadrupole couplings", "method": {"name": "r²SCAN", "program": "dft", "known_error": "In our tests on 74 crystals, 83 quadrupole couplings of various elements lay typically 10% from the measured ones, and within 25% four times in five, though small ones can be far off."}, "notes": ["The gradients are for atoms at rest. Vzz is the tensor's principal value of largest size. A coupling is the size of eQVzz/h, for the isotope's tabulated quadrupole moment Q (Stone, IAEA, INDC(NDS)-0833, 2021). A site's number counts its element's sites in the structure's order.", "The remaining notes are on the crystal's structure and ground state.", "The gap in r²SCAN is typically 20 to 30% too narrow, by our tests."], "caution": "The crystal's structure or ground state is in some doubt; see the notes after the results.", "structure": {"cell": {"a": 5.588, "c": 20.064}, "sites": [["Sr", "3a", 0, 0, 0], ["Sr", "6c", 0, 0, 0.2033], ["As", "6c", 0, 0, 0.4062], ["O", "6c", 0, 0, 0.3226], ["O", "18h", 0.1649, 0.8351, 0.5656]], "relaxed_in": "r²SCAN", "starting_structure": "a calculated one from the Materials Project"}, "values": {"sites": {"Sr1": {"Vzz_1e21_V_per_m2": -11.5, "asymmetry": 0.0, "isotope": "87Sr", "quadrupole_coupling_size_MHz": 85.0, "highest_NQR_line_MHz": 14.2}, "Sr2": {"Vzz_1e21_V_per_m2": -7.89, "asymmetry": 0.0, "isotope": "87Sr", "quadrupole_coupling_size_MHz": 58.2, "highest_NQR_line_MHz": 9.69}, "As": {"Vzz_1e21_V_per_m2": -1.54, "asymmetry": 0.0, "Vzz_axis": "along c (towards a neighbouring O)", "isotope": "75As", "quadrupole_coupling_size_MHz": 11.6, "highest_NQR_line_MHz": 5.78}, "O1": {"Vzz_1e21_V_per_m2": 12.0, "asymmetry": 0.0, "isotope": "17O", "quadrupole_coupling_size_MHz": 7.43, "highest_NQR_line_MHz": 2.23}, "O2": {"Vzz_1e21_V_per_m2": 11.7, "asymmetry": 0.19, "isotope": "17O", "quadrupole_coupling_size_MHz": 7.25, "highest_NQR_line_MHz": 2.16}}}, "ground_state": {"method": "r²SCAN", "program": "dft", "energy_above_hull_meV_per_atom": 0, "magnetic_order": "none"}, "notes_on_the_results": {"notes": ["By Löwdin's projections, As's p orbital along the axis of Vzz holds 0.67 electrons, and the two across it 0.68 each on average. These counts move charge from anions to cations, so they compare only between sites with like neighbours, and to about 0.03 electron. In our tests an imbalance of under 0.2 electron followed the gradient poorly.", "The remaining notes are on the crystal's structure and ground state.", "Learned potentials relaxed some other structures of this formula and put them higher, and DFT didn't calculate them, so one may still be lower."]}, "run_times": {"this_property": ["r²SCAN single point with electric field gradients (13 atoms, 245 k-points): 8 s on 4 vCPUs (AMD EPYC).", "r²SCAN single point (13 atoms, 245 k-points): 22 s on 4 vCPUs (AMD EPYC).", "Together these used 2.0 vCPU-minutes."]}}